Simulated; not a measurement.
{"formula": "Ba8P3NBr4", "space_group": "R-3m", "property": "orbital make-up of the electronic states", "method": {"name": "r²SCAN+rVV10, with Löwdin's projections of the states", "program": "our DFT code", "known_error": "In our tests on 61 crystals, our DFT code and VASP agreed within 0.05 eV on a centre and 1 point on a share nine times in ten, but another choice of orbitals often changes a share by 10 to 60% of itself, and typically moves a centre by 0.1 eV, or by 0.3 for an early metal's d and 0.7 for a metal's p."}, "notes": ["Our DFT code projects the states on free atoms' orbitals, made orthogonal by Löwdin's method, and our own script averages over energy, so counts and shares are approximate.", "A shell's centre is the mean energy of the middle 80% of its filled states, over all its element's atoms, and its marks are the means around their 10% and 90% points. Its count includes its share of the bonds, so a formally empty shell has one too.", "What a shell has below the lowest energy that is counted, as in the 2s bands of N, O and F, is left out, so its count can be short.", "Energies are from the valence-band top, and states are counted down to −12 eV, or −17 for Ba 5p. A shell may have gaps between its marks, so its centre is a mean and needn't be a level. Weight in a distant band can pull a mark far out, and the centre too.", "The shares of the highest filled and the lowest empty state are means over any states that are degenerate with them. Those within 0.3 eV can differ, since a flatter band nearby can outweigh that state.", "The rest of the states lies in shells that aren't named, such as most elements' outer s, or in no orbital, as between the atoms. Most metals' empty p shells aren't projected on, so their neighbours' counts and shares take in part of that weight.", "The empty d shell of Ba is projected on for the shares, and not for the counts.", "The d shell of Ba is wide enough to take in part of the neighbours' states, so its weight in the filled states can be too high.", "These states are calculated without spin–orbit coupling, which would split Ba 5p and Br 4p.", "The remaining notes are on the crystal's structure and ground state.", "The gap in r²SCAN+rVV10 is typically 20 to 30% too narrow, by our tests."], "values": {"filled_shells": {"Ba 5p": {"electrons_per_atom": 6.0, "centre_eV": -12.83, "lower_mark_eV": -13.2, "upper_mark_eV": -12.4}, "P 3p": {"electrons_per_atom": 4.9, "centre_eV": -0.5, "lower_mark_eV": -0.9, "upper_mark_eV": -0.2}, "N 2p": {"electrons_per_atom": 4.8, "centre_eV": -0.21, "lower_mark_eV": -0.6, "upper_mark_eV": -0.1}, "Br 4p": {"electrons_per_atom": 5.7, "centre_eV": -4.23, "lower_mark_eV": -4.6, "upper_mark_eV": -3.5}}, "shares_within_0.3_eV_of_the_valence_band_top_percent": {"N 2p": 38, "P 3p": 33, "Ba 5d": 23, "Br 4p": 1, "the rest": 5}, "shares_within_0.3_eV_of_the_conduction_band_bottom_percent": {"Ba 5d": 94, "P 3p": 1, "Br 4p": 1, "the rest": 4}, "shares_of_the_highest_filled_state_percent": {"P 3p": 41, "N 2p": 34, "Ba 5d": 19, "Br 4p": 2, "the rest": 4}, "shares_of_the_lowest_empty_state_percent": {"Ba 5d": 96, "the rest": 4}}, "structure": {"cell": {"a": 9.076, "c": 23.511}, "sites": [["Ba", "6c", 0, 0, 0.2388], ["Ba", "18h", 0.1553, 0.8447, 0.5677], ["P", "9d", 0.5, 0, 0.5], ["N", "3b", 0, 0, 0.5], ["Br", "3a", 0, 0, 0], ["Br", "9e", 0.5, 0, 0]], "relaxed_in": "r²SCAN+rVV10", "starting_structure": "a calculated one from the Alexandria database"}, "ground_state": {"method": "r²SCAN+rVV10", "program": "our DFT code", "energy_above_hull_meV_per_atom": 36, "magnetic_order": "none"}, "notes_on_the_results": {"notes": ["The highest energy at which Ba 5p holds most of the states is −12.50 eV, and the next band begins 1.85 eV above that."]}, "run_times": {"this_property": ["Our DFT code, r²SCAN+rVV10 single point with density of states, 2 runs (16 atoms, 4×4×4 k-mesh, 8×8×8 k-mesh for the density of states): 22 to 94 s each on 16 vCPUs.", "Of these, the runs added for the analysis of the shells (methods run: r²SCAN+rVV10) used 25 vCPU-minutes.", "Of these, the runs added for the analysis of the band edges (methods run: r²SCAN+rVV10) used 5.9 vCPU-minutes.", "A calculation may also rest on runs that weren't added for it."]}}